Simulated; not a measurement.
{"formula": "FrCoFeF6", "space_group": "Imma", "property": "Bader charges", "method": {"name": "r²SCAN+U (U = 2.3 eV on Co and 2.5 eV on Fe), with Bader's analysis of the density", "program": "our DFT code", "known_error": "In our tests on over 100 crystals, our DFT code's and VASP's mean charges of an element differed by 0.01 e in the median, and by about 0.3 e at most, in perchlorates, where our DFT code's match a calculation with all the electrons."}, "notes": ["A Bader charge is not an oxidation state: in a salt it's usually smaller, and in an alloy it also counts how the atoms share the space.", "Our own script averages the atoms' charges, and gives any maximum of the density on a bond between two like atoms of a non-metal or metalloid to those atoms.", "The values leave out spin–orbit coupling.", "The remaining notes are on the crystal's structure and ground state.", "Nearly all the compounds of Fr from which the hull is built are copies of like elements' compounds, so a missing competing phase is likelier than usual.", "In our tests on five chlorides and bromides, the gap in r²SCAN with a U was up to 1.5 eV too narrow. We have tested no fluoride, whose gap may be several eV too narrow.", "r²SCAN+U can choose the wrong magnetic order, or give one to a crystal that really has none."], "structure": {"cell": {"a": 7.374, "b": 7.425, "c": 10.572}, "sites": [["Fr", "4e", 0, 0.25, 0.6182], ["Co", "4c", 0.25, 0.25, 0.25], ["Fe", "4a", 0, 0, 0], ["F", "4e", 0, 0.25, 0.3218], ["F", "4e", 0, 0.25, 0.9356], ["F", "16j", 0.1864, 0.0542, 0.1209]], "relaxed_in": "r²SCAN+U (U = 2.3 eV on Co and 2.5 eV on Fe)", "starting_structure": "a guess, made by putting other elements into another crystal's structure, with its cell estimated from like compounds, by learned potentials and a fit to DFT's volumes"}, "values": {"mean_charges_e": {"Fr": 0.96, "Co": 1.57, "Fe": 2.14, "F": -0.78}, "mean_basin_volumes_Å3": {"Fr": 41.5, "Co": 9.0, "Fe": 7.2, "F": 14.5}}, "ground_state": {"method": "r²SCAN+U", "program": "our DFT code", "energy_above_hull_meV_per_atom": 0, "magnetic_order": "ferrimagnetic"}, "run_times": {"this_property": ["Our DFT code, r²SCAN+U single point with Bader charges (18 atoms, 128 k-points, spin-polarised): 17 s on 16 vCPUs (AMD EPYC)."]}}